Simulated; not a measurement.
{"formula": "ZrTi2Ni2Pd2As4", "space_group": "Pm", "property": "Seebeck coefficient against doping and temperature", "of": {"carriers": "holes"}, "method": {"name": "Boltzmann equation at a constant relaxation time, on HSE06's bands with spin–orbit coupling, as our own script fitted them to its levels and r²SCAN's", "program": "The DFT code and BoltzTraP2 26.3.1", "known_error": "In our tests on five undoped semimetals at 300 K, it had the wrong sign in two, and missed the measured coefficients by 8 to 79 μV/K, while it gave another, Fe₂VAl, a false gap of about 1 eV. In later tests with the DFT code on ScAs and WSi₂, whose bands overlap by over 1 eV, it had the right signs, and missed their small coefficients by up to 7 μV/K. Our only test on a doped crystal whose bands overlap by over 0.1 eV in r²SCAN was Cu₃SbSe₄, which is really a semiconductor, and there it missed measured coefficients by up to 370 μV/K."}, "notes": ["BoltzTraP2 interpolated the bands from 638 k-points that symmetry leaves distinct, and misses further points near the edges by about 3 meV.", "Each mass is that of one parabolic band with as many holes and the same conductivity or Seebeck coefficient. Those are of the holes alone, and count the undoped crystal's own among them.", "The values without an axis are for grains of all orientations side by side. In so low a symmetry the axes are the conductivity's principal ones, which are found anew at each doping and temperature.", "While one sign of carrier conducts, the coefficient depends on how the relaxation time changes with energy, and not on its length. The second set of values has scattering in proportion to the density of states, which in doped crystals missed measurements by more, nearly always falling short, and sometimes had the wrong sign. Among undoped semimetals it had the measured sign in CoSi, NbP, NbAs, TaAs and ScAs, but on r²SCAN's bands not in Fe₂VAl.", "Doping only moves the Fermi level in the static crystal's bands, which is crude at 10²¹ per cm³. Phonon drag and polarons are left out, and whether the crystal can be so doped or so heated isn't calculated."], "caution": "Some of these results are doubtful; see the notes after them.", "structure": {"cell": {"a": 6.324, "b": 3.785, "c": 7.435, "beta": 91.25}, "sites": [["Zr", "1a", 0, 0, 0], ["Ti", "1b", 0.0734, 0.5, 0.3795], ["Ti", "1b", 0.5664, 0.5, 0.4919], ["Ni", "1a", 0.3916, 0, 0.2499], ["Ni", "1a", 0.9053, 0, 0.6272], ["Pd", "1b", 0.1763, 0.5, 0.7498], ["Pd", "1b", 0.6845, 0.5, 0.1147], ["As", "1a", 0.2956, 0, 0.5545], ["As", "1a", 0.7842, 0, 0.3284], ["As", "1b", 0.2924, 0.5, 0.0823], ["As", "1b", 0.764, 0.5, 0.7852]], "relaxed_in": "r²SCAN", "starting_structure": "a calculated one from the Open Quantum Materials Database"}, "values": {"seebeck_coefficient_microvolt_per_K": null}, "ground_state": {"method": "r²SCAN", "program": "dft", "energy_above_hull_meV_per_atom": 16, "magnetic_order": "none"}, "notes_on_the_results": {"notes": ["The fit to HSE06's levels misses by more than our check allows. So the figures are only a guide, and aren't counted as this crystal's values.", "The bands are r²SCAN's, corrected by a fit to HSE06's own levels at 66 k-points. Near the edges the fit misses a point that is left out of it by about 34 meV, on average.", "The bands have an overlap of 0.36 eV, against an overlap of 0.28 eV in r²SCAN with spin–orbit coupling. A narrow gap or an overlap can change much with the method, and these results with it. HSE06 was made self-consistent on a thin k-mesh, which can widen a narrow gap by about 0.05 eV.", "Within 0.3 eV of their top, the valence bands have maxima at a point near k = (0.43, 0, −0.08) (2 valleys). Here k is in the reciprocal axes of the conventional cell. Valleys with a barrier of under 15 meV between them count as one.", "If the real crystal has a gap, even HSE06 may leave it too narrow or closed, since the structure was relaxed without one, which can move the bonds that set it.", "The undoped crystal's own electrons and holes change the coefficient by 10 μV/K or more up to 10²⁰ per cm³ at 300 K, up to 10²¹ at 600 K and up to 10²¹ at 900 K, and the second set's often at heavier doping and lower temperature too. Those values, of which some even have their sign reversed, hang on the overlap, and on giving electrons and holes the same relaxation time.", "The undoped values hang on the overlap, and the coefficient above all on the assumption that electrons and holes have the same relaxation time. At 300, 600 and 900 K the two sets disagree even in its sign, so the bands alone don't settle it.", "The highest power factor is sought among the dopings of 10¹⁷ to 10²¹ per cm³ that give the coefficient the carriers' own sign, and leave the Fermi level within 0.5 eV of the overlap. At 600 and 900 K it is still rising at one of those limits. At 300, 600 and 900 K its coefficient is under 100 μV/K in size, so the carriers' own conduction of heat would leave a poor thermoelectric."]}, "run_times": {"this_property": ["r²SCAN+SOC single point with band energies, 13 runs (11 atoms, 288 k-points): from 31 s (bands at 28 k-points) to 2.9 min (bands at 72 k-points) on 16 vCPUs, summing to 22 min.", "Gaussian-process model of a hybrid's correction to the bands, 5 runs: 2 to 3 s each on 4 vCPUs (AMD EPYC), summing to 12 s.", "HSE06+SOC single point with band energies, 5 runs (11 atoms, 30 k-points, light settings): from 3.3 min (bands at 9 k-points) to 6.7 min (bands at 12 k-points) on 16 vCPUs (Intel Xeon), summing to 25 min.", "BoltzTraP2, band interpolation and Boltzmann transport (11 atoms, 20 bands, 638 irreducible k-points): 24 s on 4 vCPUs (AMD EPYC).", "BoltzTraP2, band interpolation and search for valleys (11 atoms, 20 bands, 638 irreducible k-points): 15 s on 4 vCPUs (AMD EPYC).", "Together these used 12 vCPU-hours."]}}